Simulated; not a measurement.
{"formula": "Tl2PdF4", "space_group": "I4/mmm", "property": "band gap", "method": {"name": "HSE06, without phonons or spin–orbit coupling", "program": "dft", "known_error": "In our one test on a magnet of a 4d or 5d metal HSE06's gap was about 2 eV wider than the measured one, and in 44 magnetic insulators of 3d metals it missed by 0.7 eV on average."}, "notes": ["Whether the gap is direct is judged in the zone of the magnetic cell, which is twice as large as the crystal's primitive cell and folds its bands.", "Excitations within a partly filled d shell can absorb light far below this gap.", "Spin–orbit coupling, which is left out, may change this gap.", "The remaining notes are on the crystal's structure and ground state.", "r²SCAN can choose the wrong magnetic order, or give one to a crystal that really has none."], "values": {"band_gap_eV": 3.32, "gap_type": "indirect", "least_direct_gap_eV": 3.51, "band_gap_with_spin_orbit_eV": null}, "structure": {"cell": {"a": 4.296, "c": 13.685}, "sites": [["Tl", "4e", 0, 0, 0.3529], ["Pd", "2a", 0, 0, 0], ["F", "4c", 0, 0.5, 0], ["F", "4e", 0, 0, 0.1578]], "relaxed_in": "r²SCAN", "starting_structure": "a guess, made by putting other elements into another crystal's structure, and relaxing or resizing it with learned potentials"}, "ground_state": {"method": "r²SCAN", "program": "dft", "energy_above_hull_meV_per_atom": 26, "band_gap_eV": 1.8, "band_gap_with_spin_orbit_eV": 1.73, "magnetic_order": "antiferromagnetic"}, "notes_on_the_results": {"notes": ["HSE06 with spin–orbit coupling isn't set up here for magnets. The change that the coupling makes in r²SCAN would leave a gap of 3.26 eV, but what it does to this partly filled shell there needn't hold in HSE06."]}, "run_times": {"this_property": ["HSE06 single point with band energies (14 atoms, 36 k-points, bands at 8 k-points, spin-polarised): 36 s on 16 vCPUs (Intel Xeon)."]}}